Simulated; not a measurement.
{"formula": "MnCoGe", "space_group": "P4/nmm", "property": "plasma frequency and Fermi velocity", "method": {"name": "r²SCAN", "program": "The DFT code and BoltzTraP2 26.3.1", "known_error": "In our tests on 28 metals, its plasma frequencies missed the measured ones by 13% in the median and were mostly too high, most of all in the magnets Fe and FeSn, at 1.7 and 2.6 times the measured."}, "notes": ["BoltzTraP2 interpolated the bands from 140 irreducible k-points. The sums over the Fermi surface are at 300 K, without spin–orbit coupling. The plasma frequency is Drude's, unscreened. All electrons are taken to have one mean free path λ, which isn't calculated. Correlations that make electrons heavier are left out.", "These are the figures of the magnetic order that is given, and can change much with that order.", "The remaining notes are on the crystal's structure and ground state.", "r²SCAN puts the magnetic metals Cr, Fe and Co too low in energy beside many of their compounds, so one that has been made can seem unstable, most of all where that element is among its competing phases.", "r²SCAN can give a metal moments that are too large, or that the real one lacks, and can choose the wrong order.", "r²SCAN's large moments on Mn made several metals' volumes over 5% too large in our tests."], "caution": "The crystal's structure or ground state is in some doubt; see the notes after the results.", "structure": {"origin_choice": 2, "cell": {"a": 3.738, "c": 5.885}, "sites": [["Mn", "2c", 0.25, 0.25, 0.3144], ["Co", "2a", 0.75, 0.25, 0], ["Ge", "2c", 0.25, 0.25, 0.7561]], "relaxed_in": "r²SCAN", "starting_structure": "a calculated one from the Alexandria database"}, "values": {"plasma_frequency_eV": 2.62, "rms_fermi_velocity_1e5_m_per_s": 2.72, "resistivity_times_mean_free_path_1e-16_ohm_m2": 24.3, "lowest_plasma_frequency_eV": 1.3, "highest_plasma_frequency_eV": 3.08, "resistivity_times_mean_free_path_along_best_axis_1e-16_ohm_m2": 19.0, "resistivity_times_mean_free_path_along_worst_axis_1e-16_ohm_m2": 55.3}, "ground_state": {"method": "r²SCAN", "program": "dft", "energy_above_hull_meV_per_atom": 45, "magnetic_order": "antiferromagnetic"}, "notes_on_the_results": {"notes": ["The plasma frequency is 3.08 eV in the ab plane and 1.30 along c, with a root mean square of 2.62. On their own k-mesh, these sums have 0.49 states per eV and atom at the Fermi level.", "The resistivity times λ is 19.0 × 10⁻¹⁶ Ω m² in the ab plane and 55.3 along c, with a harmonic mean of 24.3.", "The remaining notes are on the crystal's structure and ground state.", "The crystal lies 45 meV per atom above another structure of this formula, one built by analogy with a form of MnRhGe, in space group Ima2.", "Another structure of this formula, one from the Materials Project in space group Pnma, lies 24 meV per atom below the crystal."]}, "run_times": {"this_property": ["r²SCAN single point with band energies, 3 runs (12 atoms, 588 k-points, spin-polarised): from 14 s (bands at 60 k-points) to 45 s (bands at 320 k-points) on 16 vCPUs (AMD EPYC), summing to 79 s.", "BoltzTraP2, band interpolation and Boltzmann transport, 2 runs (12 atoms, 18 bands): 7 s (60 irreducible k-points) and 7 s (140 irreducible k-points) on 4 vCPUs (AMD EPYC).", "Together these used 22 vCPU-minutes."]}}